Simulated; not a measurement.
{"material": "amorphous SiO₂/largely crystalline HfO₂ with an oxide layer of 75% Po and 25% La", "family": "dipole layers between amorphous silica and largely crystalline hafnia", "design": {"dopant": "La", "codopant": "Po", "share": 75}, "added_cations_1e14_per_cm2": {"La": 1.81, "Po": 5.44}, "method": "Learned potentials made this structure. NEP89 quenched the two films, and PET-MAD relaxed them, and then, with every mass set to 25 u, melted the middle of the stack at 5000 K, held it at 3200 K for 4.5 ps, cooled it to 1400 K in 9 ps and then to 100 K, and relaxed it. r²SCAN at 500 eV (PAW, Γ point, dipole correction) then relaxed it for up to 12 steps, towards 0.12 eV/Å. Atoms tagged 0 stayed where the potentials put them, and those tagged 2 moved as one body. The undoped stacks' and crystalline oxides' values were calculated beforehand in the DFT code, with the same PAW files. A threshold shift is the vacuum step of a blank, which is the same stack with a layer of HfO₂, less this stack's.", "check_against_measurements": "This method missed its check: for six elements, differences between mean shifts were 0.32 V off, where 0.25 was allowed and predicting no change gives 0.44. That supports a large change's direction, and not its size. The other quantities are unchecked. No measured shift was compared for Po.", "limits": "There is no silicon channel, gate metal or fixed charge, and the layer was put at the interface by hand. The potentials have no explicit long-range electrostatics. PET-MAD's energies favour large dipoles more than r²SCAN's do, so it probably exaggerates differences between layers. The slab's free faces can set its gap. The melt's height is fixed by an assumed volume for each oxide, which the added thickness mostly repeats.", "note": "This is one small glass. Its step scatters from glass to glass by 0.6 to 1.2 V, depending on the layer, so only the mean of many is a prediction. A state's shares are as the DFT code divides it among the atoms, and another division would give other shares.", "zero_of_the_shifts": "The blank only adds HfO₂ to HfO₂, which should shift nothing, yet its vacuum step lies 0.26 ± 0.05 V from that of the stack with no layer, for an unknown cause. So the zero of these shifts is unsure by about that much, and those from the blank were mostly more negative than the measured ones.", "threshold_shift_of_all_cells_V": {"mean": -0.697, "standard_error": 0.066, "cells": 127, "mean_from_the_stack_with_no_layer": -0.438}, "r2SCAN": {"vacuum_step_hafnia_less_silica_eV": 0.233, "slab_gap_eV": 3.096, "highest_filled_state_shares": {"O": 0.95, "Si": 0.0, "Hf": 0.04, "Po": 0.0, "La": 0.0}, "lowest_empty_state_shares": {"O": 0.47, "Si": 0.03, "Hf": 0.0, "Po": 0.47, "La": 0.02}, "threshold_shift_V": -1.694, "largest_force_left_eV_per_angstrom": 0.514, "dopants": {"La": {"effective_coordination_number": 5.7, "oxygen_bond_angstrom": 2.431, "share_of_its_oxygens_on_Si": 0.08, "share_of_its_oxygens_on_Hf": 0.83}, "Po": {"effective_coordination_number": 3.9, "oxygen_bond_angstrom": 2.089, "share_of_its_oxygens_on_Si": 0.29, "share_of_its_oxygens_on_Hf": 0.52}}, "Si_O_Si_bridges": 41, "oxygens_on_one_Si": 14, "O_O_bonds": 0}, "structure_from_the_learned_potentials": {"cell_angstrom": [10.5, 10.5, 30.0], "elements": "O Si O O O O O O O O O O O Si Si Si O O Si Si O O O O Si Si O Si Si O Si O Si O O O O Si O Si Si O O O Si O O O O O Si O O O O O O O Si O Si O Si O O Si Si Si Si O O O Hf O O Hf Hf O O O O O O O O O O O O Hf O O O Hf O Hf O O O O O O Hf O Hf O O Hf Hf Hf O O Hf O O O Hf Hf O O O O Hf O Hf Hf O Hf O Hf O Hf O O Hf Hf O O O Hf O O O Hf O O Po Po O Po O Po O La O Po O O O O Po La O O O O O", "tags": "01100111000100001100110111110001100100111000001010010110000111100011001111121122222111212221111211212221112211212222112211212122112221122211121211111111111111111111111", "positions_angstrom": [[9.02, 7.674, 6.241], [8.81, 7.443, 12.121], [3.369, 7.42, 10.94], [6.569, 7.898, 8.851], [5.704, 0.952, 7.893], [2.749, 8.251, 13.337], [2.969, 5.57, 12.962], [2.768, 1.55, 10.036], [7.184, 9.766, 6.303], [5.627, 4.313, 5.675], [6.888, 3.154, 7.56], [1.522, 0.615, 13.693], [9.786, 10.264, 6.201], [10.114, 6.482, 6.579], [3.222, 9.884, 6.521], [6.782, 3.162, 5.932], [7.157, 6.233, 16.155], [4.025, 3.878, 16.637], [4.653, 4.762, 6.941], [9.652, 3.538, 6.216], [5.794, 6.074, 10.609], [9.271, 8.69, 12.987], [3.261, 10.345, 8.073], [5.367, 2.645, 9.952], [6.09, 6.07, 12.204], [2.116, 7.742, 9.965], [1.844, 9.392, 9.957], [2.514, 4.017, 12.809], [9.175, 4.836, 8.838], [6.327, 1.685, 5.441], [5.993, 0.391, 6.369], [7.043, 10.068, 10.366], [3.457, 7.058, 12.545], [0.166, 2.249, 6.074], [3.303, 5.57, 6.516], [2.252, 3.265, 14.191], [5.41, 5.811, 7.907], [2.508, 6.942, 6.933], [5.383, 9.464, 15.965], [4.109, 2.043, 10.872], [7.731, 8.828, 9.561], [2.224, 7.022, 8.526], [3.272, 8.268, 6.441], [9.987, 6.098, 8.171], [8.67, 9.215, 6.732], [1.891, 0.118, 5.9], [8.591, 7.875, 10.566], [4.352, 3.371, 7.777], [4.804, 0.715, 11.46], [10.084, 5.055, 5.769], [0.534, 0.724, 6.603], [9.899, 4.547, 10.235], [1.067, 7.062, 6.222], [3.587, 3.164, 11.889], [6.193, 4.507, 12.688], [8.748, 9.251, 8.353], [8.274, 3.358, 5.36], [9.363, 3.619, 7.799], [5.638, 2.512, 8.366], [6.928, 0.966, 20.082], [6.351, 0.228, 11.718], [7.434, 6.812, 12.666], [0.298, 5.453, 11.267], [4.597, 10.316, 5.801], [0.81, 0.624, 8.233], [6.348, 6.304, 9.106], [1.771, 8.474, 16.001], [5.079, 2.645, 16.478], [2.168, 0.381, 9.123], [7.698, 5.417, 9.102], [6.278, 9.676, 12.889], [0.949, 6.826, 10.68], [2.9, 5.47, 17.224], [2.797, 9.348, 18.623], [0.67, 8.43, 17.194], [2.018, 0.807, 24.208], [2.201, 1.584, 15.354], [2.736, 7.182, 16.122], [3.766, 7.206, 24.639], [3.766, 10.013, 24.58], [7.265, 10.015, 24.588], [7.268, 1.956, 24.638], [3.767, 4.764, 24.585], [8.757, 3.539, 18.796], [4.614, 6.27, 18.146], [3.778, 8.87, 21.017], [9.007, 4.81, 22.632], [4.356, 1.586, 15.47], [9.016, 7.532, 22.824], [9.016, 0.81, 24.21], [5.515, 10.058, 22.626], [2.126, 6.635, 18.911], [8.082, 8.708, 16.642], [3.656, 2.456, 19.24], [0.343, 1.802, 16.143], [2.017, 6.058, 24.212], [7.128, 6.027, 20.106], [9.067, 8.244, 18.989], [9.006, 10.059, 22.626], [7.263, 3.622, 20.996], [7.265, 4.766, 24.593], [5.516, 4.81, 22.631], [5.518, 0.809, 24.212], [0.743, 5.363, 17.077], [3.82, 7.683, 19.328], [8.484, 1.084, 17.814], [3.767, 1.954, 24.638], [0.268, 3.395, 23.112], [8.885, 4.852, 20.403], [1.929, 5.09, 20.549], [2.014, 4.806, 22.63], [4.077, 0.752, 20.175], [3.769, 8.644, 23.109], [2.018, 2.28, 22.82], [5.517, 7.531, 22.826], [2.014, 10.055, 22.625], [4.127, 10.317, 17.273], [5.659, 10.036, 20.542], [0.265, 10.014, 24.578], [0.268, 7.206, 24.638], [8.061, 0.133, 14.938], [0.228, 3.725, 20.926], [0.268, 8.643, 23.108], [3.822, 6.165, 20.75], [7.267, 3.4, 23.115], [0.153, 6.876, 18.318], [7.268, 7.208, 24.64], [3.768, 3.395, 23.112], [0.087, 6.089, 20.241], [7.081, 2.386, 18.758], [0.269, 1.955, 24.637], [9.016, 6.06, 24.215], [5.519, 2.282, 22.826], [1.885, 1.733, 20.123], [2.067, 10.289, 20.32], [5.518, 6.059, 24.216], [9.017, 2.283, 22.824], [0.266, 4.764, 24.583], [8.835, 5.923, 18.128], [5.492, 4.956, 20.565], [3.706, 3.623, 21.015], [2.017, 7.529, 22.822], [0.315, 0.116, 19.054], [7.266, 8.649, 23.112], [0.634, 8.592, 14.793], [2.7, 1.523, 17.532], [7.225, 7.243, 17.974], [7.92, 3.439, 12.229], [8.612, 3.491, 14.027], [6.894, 8.911, 14.762], [5.21, 1.555, 17.828], [9.174, 9.858, 20.214], [5.012, 6.978, 12.962], [0.422, 2.406, 18.495], [6.647, 3.104, 16.577], [9.435, 10.409, 16.463], [1.173, 4.262, 11.891], [9.753, 6.098, 12.32], [7.228, 8.835, 21.024], [0.4, 9.002, 20.998], [0.978, 9.339, 12.959], [8.568, 4.473, 16.173], [2.575, 9.913, 15.937], [2.344, 4.074, 18.825], [5.447, 3.604, 19.108], [7.232, 1.541, 12.146], [5.312, 9.104, 18.724]]}, "structure_after_r2SCAN": {"cell_angstrom": [10.5, 10.5, 30.0], "elements": "O Si O O O O O O O O O O O Si Si Si O O Si Si O O O O Si Si O Si Si O Si O Si O O O O Si O Si Si O O O Si O O O O O Si O O O O O O O Si O Si O Si O O Si Si Si Si O O O Hf O O Hf Hf O O O O O O O O O O O O Hf O O O Hf O Hf O O O O O O Hf O Hf O O Hf Hf Hf O O Hf O O O Hf Hf O O O O Hf O Hf Hf O Hf O Hf O Hf O O Hf Hf O O O Hf O O O Hf O O Po Po O Po O Po O La O Po O O O O Po La O O O O O", "tags": "01100111000100001100110111110001100100111000001010010110000111100011001111121122222111212221111211212221112211212222112211212122112221122211121211111111111111111111111", "positions_angstrom": [[9.02, 7.674, 6.241], [8.865, 7.486, 12.093], [3.394, 7.428, 10.92], [6.569, 7.898, 8.851], [5.704, 0.952, 7.893], [2.84, 8.263, 13.324], [2.896, 5.594, 12.895], [2.785, 1.528, 10.05], [7.184, 9.766, 6.303], [5.627, 4.313, 5.675], [6.888, 3.154, 7.56], [1.594, 0.675, 13.758], [9.786, 10.264, 6.201], [10.114, 6.482, 6.579], [3.222, 9.884, 6.521], [6.782, 3.162, 5.932], [7.163, 6.413, 16.296], [4.0, 4.025, 16.782], [4.653, 4.762, 6.941], [9.652, 3.538, 6.216], [5.821, 6.095, 10.617], [9.506, 8.7, 12.873], [3.261, 10.345, 8.073], [5.353, 2.648, 9.944], [6.187, 6.103, 12.203], [2.121, 7.738, 9.972], [1.84, 9.384, 9.942], [2.481, 4.027, 12.812], [9.175, 4.836, 8.838], [6.327, 1.685, 5.441], [5.993, 0.391, 6.369], [7.047, 10.032, 10.421], [3.492, 7.045, 12.524], [0.166, 2.249, 6.074], [3.303, 5.57, 6.516], [2.194, 3.347, 14.213], [5.41, 5.811, 7.907], [2.508, 6.942, 6.933], [5.314, 9.738, 16.148], [4.124, 2.047, 10.896], [7.732, 8.825, 9.572], [2.224, 7.022, 8.526], [3.272, 8.268, 6.441], [9.987, 6.098, 8.171], [8.67, 9.215, 6.732], [1.891, 0.118, 5.9], [8.624, 7.854, 10.522], [4.352, 3.371, 7.777], [4.84, 0.749, 11.515], [10.084, 5.055, 5.769], [0.534, 0.724, 6.603], [9.924, 4.53, 10.206], [1.067, 7.062, 6.222], [3.567, 3.183, 11.89], [6.424, 4.549, 12.647], [8.748, 9.251, 8.353], [8.274, 3.358, 5.36], [9.363, 3.619, 7.799], [5.638, 2.512, 8.366], [6.891, 1.077, 20.109], [6.392, 0.252, 11.781], [7.439, 7.005, 12.667], [0.292, 5.439, 11.26], [4.597, 10.316, 5.801], [0.81, 0.624, 8.233], [6.348, 6.304, 9.106], [1.777, 8.614, 16.129], [5.081, 2.823, 16.464], [2.168, 0.381, 9.123], [7.698, 5.417, 9.102], [6.316, 9.737, 12.985], [0.962, 6.816, 10.703], [2.86, 5.606, 17.352], [2.69, 9.353, 18.732], [0.599, 8.562, 17.246], [1.995, 0.959, 24.291], [2.236, 1.67, 15.41], [2.745, 7.327, 16.268], [3.744, 7.358, 24.722], [3.744, 10.165, 24.663], [7.243, 10.167, 24.671], [7.246, 2.108, 24.721], [3.745, 4.915, 24.668], [8.733, 3.668, 18.853], [4.596, 6.337, 18.337], [3.754, 9.064, 21.114], [8.985, 4.962, 22.715], [4.332, 1.901, 15.366], [8.994, 7.683, 22.907], [8.994, 0.961, 24.293], [5.493, 10.21, 22.709], [2.078, 6.743, 19.045], [7.982, 8.9, 16.797], [3.66, 2.65, 19.248], [0.33, 1.825, 16.223], [1.995, 6.21, 24.295], [7.084, 6.179, 20.222], [9.037, 8.425, 19.069], [8.984, 10.21, 22.709], [7.247, 3.765, 21.077], [7.243, 4.918, 24.676], [5.494, 4.962, 22.714], [5.496, 0.96, 24.295], [0.702, 5.538, 17.183], [3.783, 7.764, 19.49], [8.475, 1.231, 17.839], [3.745, 2.106, 24.721], [0.246, 3.546, 23.195], [8.836, 4.998, 20.47], [1.859, 5.22, 20.652], [1.992, 4.957, 22.713], [4.083, 0.727, 19.751], [3.747, 8.795, 23.192], [1.996, 2.431, 22.903], [5.495, 7.683, 22.91], [1.992, 10.206, 22.708], [4.058, 10.458, 17.596], [5.626, 10.165, 20.638], [0.243, 10.165, 24.661], [0.246, 7.358, 24.721], [8.052, 0.242, 14.99], [0.205, 3.853, 20.977], [0.245, 8.795, 23.191], [3.772, 6.294, 20.915], [7.245, 3.551, 23.198], [0.113, 7.04, 18.45], [7.246, 7.359, 24.723], [3.746, 3.546, 23.195], [0.045, 6.242, 20.372], [7.064, 2.507, 18.787], [0.247, 2.106, 24.72], [8.994, 6.212, 24.298], [5.497, 2.433, 22.909], [1.968, 1.856, 20.238], [2.018, 10.41, 20.397], [5.496, 6.211, 24.299], [8.995, 2.434, 22.907], [0.244, 4.916, 24.666], [8.811, 6.078, 18.299], [5.459, 5.086, 20.65], [3.723, 3.725, 21.072], [1.995, 7.68, 22.905], [0.293, 0.276, 19.181], [7.244, 8.8, 23.195], [0.728, 8.685, 14.84], [2.7, 1.666, 17.581], [7.188, 7.39, 18.116], [8.099, 3.41, 12.383], [8.601, 3.453, 14.225], [6.774, 9.084, 14.96], [5.235, 1.733, 17.769], [9.124, 10.002, 20.336], [5.024, 6.879, 12.977], [0.407, 2.518, 18.618], [6.639, 3.323, 16.6], [9.42, 10.556, 16.523], [1.12, 4.223, 11.904], [9.681, 6.044, 12.273], [7.214, 8.993, 21.073], [0.354, 9.133, 21.08], [1.109, 9.387, 13.026], [8.565, 4.661, 16.3], [2.589, 10.045, 16.102], [2.288, 4.2, 18.911], [5.461, 3.722, 19.19], [7.299, 1.584, 12.088], [5.304, 9.104, 18.867]]}, "run_times": ["melt and quench of 2 cells with the learned potential PET-MAD, 64 runs (167 atoms): 2,121 to 5,614 s each on 4 vCPUs (AMD EPYC, Intel Xeon).", "r²SCAN relaxation, 128 runs (167 atoms): 525 to 2,650 s each on 16 vCPUs (AMD EPYC, Intel Xeon).", "HSE06 single point, 4 runs (167 atoms): 605 to 1,013 s each on 16 vCPUs (AMD EPYC)."]}